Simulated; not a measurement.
{"material": "amorphous Si₆₁K₃₀Mg₉ oxide", "nominal_atomic_percent": {"K": 12.2, "Mg": 3.66, "O": 59.35, "Si": 24.8}, "how_its_cells_were_made": "The learned potential PET-MAD-S 1.6 cooled 6 melts of about 99 atoms (starting temperature 3300 to 4200 K) at 74 to 93 K/ps, with its pressure corrected to DFT's, to 45% of their starting temperature, and then to 300 K in a few ps. VASP, in r²SCAN+rVV10 without spin, then relaxed each glass's atoms and volume at 0 K. Springs kept the hot anions from pairing. So fast a quench leaves more disorder than a real glass has, and the composition may really crystallise or unmix.", "cell": "Number 4 of 6. One cell's values scatter about the glass's.", "atoms_in_the_cell": {"K": 12, "Mg": 4, "O": 58, "Si": 24}, "structure": {"method": "A learned potential's quench, last relaxed in r²SCAN+rVV10 by our DFT code.", "cubic_cell_side_angstrom": 11.598, "positions_angstrom": {"K": [[7.12, 1.92, 8.15], [5.1, 10.41, 8.53], [11.38, 10.04, 0.7], [9.23, 9.21, 7.71], [10.91, 5.72, 1.41], [11.09, 7.97, 4.87], [2.3, 1.44, 6.91], [5.56, 7.57, 0.97], [2.23, 4.72, 11.16], [3.54, 5.9, 8.09], [1.98, 2.41, 2.4], [5.79, 0.8, 4.25]], "Mg": [[0.73, 1.29, 10.53], [0.44, 5.83, 7.4], [8.58, 8.97, 2.64], [4.47, 4.26, 4.53]], "O": [[2.87, 8.58, 8.8], [7.78, 5.49, 4.48], [1.88, 10.01, 6.88], [3.87, 11.58, 1.45], [8.29, 8.1, 4.3], [0.87, 6.11, 9.28], [3.86, 8.59, 5.8], [8.08, 4.34, 6.8], [7.11, 3.59, 1.61], [7.76, 6.95, 6.66], [5.03, 4.5, 0.31], [8.4, 5.05, 11.39], [0.26, 2.68, 0.33], [9.2, 2.6, 0.36], [10.67, 0.74, 1.72], [6.86, 3.13, 10.62], [10.65, 0.36, 10.15], [0.03, 3.03, 4.98], [2.71, 3.41, 4.74], [7.09, 9.83, 1.69], [10.21, 1.02, 4.24], [0.93, 5.42, 4.5], [1.4, 8.11, 10.95], [4.74, 2.44, 1.99], [2.17, 2.2, 9.54], [10.52, 7.23, 10.62], [8.21, 0.41, 2.61], [10.51, 3.15, 2.6], [1.73, 11.53, 11.48], [10.25, 6.08, 6.73], [5.18, 4.93, 2.91], [3.43, 6.21, 4.49], [1.47, 7.38, 6.76], [8.74, 5.77, 8.85], [8.54, 11.45, 0.05], [1.41, 4.27, 6.88], [2.12, 9.89, 4.29], [1.55, 7.57, 3.17], [9.53, 9.54, 10.39], [9.41, 8.07, 1.16], [6.17, 3.41, 5.19], [6.3, 5.53, 9.81], [2.19, 9.65, 1.68], [4.51, 1.23, 8.49], [8.24, 11.32, 8.94], [3.62, 9.63, 11.13], [7.88, 7.5, 10.63], [10.06, 10.16, 3.13], [2.15, 5.17, 2.15], [6.29, 0.7, 0.87], [3.85, 6.97, 10.67], [8.86, 3.14, 4.67], [4.25, 1.74, 11.12], [0.24, 8.65, 8.67], [5.83, 7.18, 4.87], [3.97, 11.27, 5.73], [4.43, 3.69, 9.46], [4.03, 8.4, 3.2]], "Si": [[1.32, 4.02, 5.32], [2.46, 8.91, 3.05], [5.5, 3.92, 1.77], [3.02, 10.03, 5.68], [7.45, 6.99, 5.03], [0.33, 7.48, 9.86], [1.61, 8.63, 7.73], [2.05, 6.01, 3.47], [10.58, 2.28, 1.17], [4.79, 1.2, 0.91], [7.51, 11.31, 1.27], [4.32, 7.59, 4.61], [8.78, 5.77, 7.23], [7.84, 5.96, 10.15], [10.3, 2.64, 4.15], [7.64, 4.05, 5.23], [5.6, 4.2, 10.43], [9.79, 0.1, 2.96], [7.93, 3.53, 0.22], [3.76, 2.1, 9.57], [9.23, 11.21, 10.18], [2.84, 10.66, 0.55], [2.98, 8.25, 10.43], [9.29, 8.16, 11.18]]}}, "density": {"method": "The volume that VASP's r²SCAN+rVV10 gave after the learned potential's quench.", "known_error": "It was 4% from the measured density (root mean square) in 45 oxide glasses and dense films.", "g_per_cm3": 2.31}, "thermal_conductivity": {"method": "Calculated by the harmonic theory of Allen and Feldman, in r²SCAN+rVV10 without spin, by our plane-wave PAW DFT code. That relaxed the cell's atoms again at its volume, to 0.003 eV/Å, and found its force constants by perturbation theory, at 500 eV and Γ. They were interpolated to 4×4×4 wavevectors, with the long-ranged forces of the Born charges. A mode's diffusivity sums its couplings to the others by the heat flux, and we gave that sum's delta function a Gaussian's standard deviation of 1.3 meV, which is four spacings of the lower half of the modes. The modes have Bose–Einstein statistics, and the structure is frozen at every temperature. Anharmonicity, the long free paths of sound waves, any electrons' heat and a film's interfaces are left out.", "known_error": "It usually reads low, and it failed its check on films. For about 55 bulk oxide glasses at room temperature, it gave a median 0.8 of the measured value, and 0.65 to 1.1 for eight in ten. About a quarter of those were measured as diffusivities, which we multiplied by our own heat capacities. For 19 oxide and nitride films the median was 0.8 too, but that range was 0.5 to 1.6, and it predicted the changes between one laboratory's films no better than assuming none. In–Zn and In–Ga–Zn oxides read 0.45 to 0.75, and no oxide of Hf or Zr could be checked. Other temperatures are nearly unchecked, and the cold values can be much lower still, as Si₃N₄'s was at 100 K.", "at_300_k_w_per_m_k": 0.622, "along_x_y_and_z_at_300_k_w_per_m_k": [0.666, 0.612, 0.589], "by_temperature_w_per_m_k": {"100 K": 0.354, "150 K": 0.46, "200 K": 0.532, "250 K": 0.584, "300 K": 0.622, "400 K": 0.676, "500 K": 0.71, "600 K": 0.732}}, "dielectric_response": {"method": "Perturbation theory in r²SCAN+rVV10 by our DFT code, on a shifted 2×2×2 mesh, with the ions' part from the harmonic modes at Γ. One soft mode can dominate that part in a cell.", "known_error": "These weren't themselves checked against measurements. In 356 oxide cells both constants were a median 2% above those of a method in VASP, whose static constant erred by about 25% against measured oxides. That one was 1.6 to 1.8 times too high for five of nine films with much La or Zr, and only 0.4 to 0.6 of the four highest measured constants, those of Nb₂O₅, SrTa₂O₆, LaLuO₃ and a bismuth borate.", "electronic_dielectric_constant": 2.2, "static_dielectric_constant": 6.2, "mean_born_charges_e": {"K": 1.17, "Mg": 1.88, "O": -1.6, "Si": 2.96}}, "run_times": ["r²SCAN+rVV10 relaxation, perturbation theory with a field and Allen–Feldman sums in our DFT code (98 atoms): 479 s on 16 vCPUs (AMD EPYC)."]}